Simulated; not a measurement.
{"formula": "BaPd5Au7", "space_group": "Imm2", "property": "relaxed structure and formation energy", "method": {"name": "r²SCAN", "program": "dft", "known_error": "On alloys and other crystals with few anions or none in our tests, it missed measured formation enthalpies by 0.05 eV per atom and volumes by 1.5% on average. Its competing phases and elements may have used any of our builds. Put on one zero, their energies agreed within 0.13 meV per atom in nine of ten, but about one magnetic run in fifty ended in another state."}, "notes": ["A learned potential took the relaxation's first steps, and DFT finished it. No distortion of lower symmetry was looked for, except any that an order of spins or orbitals brings, so the crystal may be unstable against one.", "The values with spin–orbit coupling rest on a further run, with no atom moved. All the others leave it out.", "The hull is built from a list of measured and predicted phases of these elements, in the same method. Most of those were relaxed by a learned potential and then loosely by DFT, which in a few left the potential's cell as it was.", "In our tests the cohesive energies of 22 transition metals missed by 0.4 eV per atom on average, and a compound carries its elements' errors in proportion.", "The states at the Fermi level are averaged over about 0.1 eV.", "A label such as Pd1 counts that element's sites, in the structure's order.", "The formation energy is relative to bcc Ba, fcc Pd (ferromagnetic in r²SCAN, unlike the real metal; the moments lower that metal by about 10 meV per Pd atom) and fcc Au.", "Our list of phases has no other structure of this formula, so none was compared."], "values": {"formation_energy_eV_per_atom": -0.261, "energy_above_hull_meV_per_atom": 53, "cohesive_energy_eV_per_atom": 3.84, "band_gap_eV": 0.0, "states_at_fermi_level_per_eV_per_atom": 0.41, "unenhanced_sommerfeld_coefficient_mJ_per_K2_per_mol_of_atoms": 0.96, "density_g_per_cm3": 14.15, "volume_Å3_per_atom": 18.49, "magnetic_order": "none", "formation_energy_with_spin_orbit_eV_per_atom": -0.257, "band_gap_with_spin_orbit_eV": 0.0, "states_at_fermi_level_with_spin_orbit_per_eV_per_atom": 0.42, "dimensions_of_bonding": 3, "is_polar": true, "nearest_neighbours_Å": {"Pd–Au": 2.71, "Pd–Pd": 2.71, "Ba–Au": 3.19}, "neighbours": {"Ba": "10 Au at 3.19 to 3.47 Å and 10 Pd (2 at 3.51, 4 at 3.57 and 4 at 3.59 Å)", "Pd1": "4 Pd at 2.71 Å, 6 Au (2 at 2.84, 2 at 2.92 and 2 at 3.04 Å) and 2 Ba at 3.51 Å [distorted icosahedron]", "Pd2": "3 Pd (1 at 2.71, 1 at 2.74 and 1 at 2.75 Å), 7 Au at 2.71 to 2.87 Å and 2 Ba at 3.57 and 3.59 Å [icosahedron]", "Au1": "4 Pd at 2.86 Å, 9 Au (5 at 2.92 to 2.97 and 4 at 3.41 Å) and 1 Ba at 3.25 Å", "Au2": "6 Pd (4 at 2.84 and 2 at 2.92 Å), 7 Au (1 at 2.92, 2 at 2.98 and 4 at 3.42 Å) and 1 Ba at 3.19 Å", "Au3": "4 Pd at 2.73 Å, 6 Au (2 at 2.95, 2 at 2.97 and 2 at 2.98 Å) and 2 Ba at 3.47 Å [distorted icosahedron]", "Au4": "5 Pd (2 at 2.71, 2 at 2.73 and 1 at 3.04 Å), 5 Au (1 at 2.95 and 4 at 2.98 Å) and 2 Ba at 3.46 Å [distorted icosahedron]", "Au5": "5 Pd (1 at 2.84, 2 at 2.85 and 2 at 2.87 Å), 8 Au (4 at 2.84 to 2.98 and 4 at 3.41 to 3.42 Å) and 1 Ba at 3.26 Å"}, "lowest_mixture_of_other_formulas": [{"formula": "BaPd2Au3", "space_group": "P6/mmm", "share_of_atoms": 0.462, "formation_energy_eV_per_atom": -0.552, "structure_is_from": "Alexandria"}, {"formula": "Pd4Au7", "space_group": "P-1", "share_of_atoms": 0.282, "formation_energy_eV_per_atom": -0.107, "structure_is_by_analogy": true}, {"formula": "PdAu", "space_group": "I4_1/amd", "share_of_atoms": 0.256, "formation_energy_eV_per_atom": -0.111, "structure_is_from": "our own calculations"}], "energy_above_that_mixture_meV_per_atom": 53}, "structure": {"cell": {"a": 5.491, "b": 9.361, "c": 9.354}, "sites": [["Ba", "2a", 0, 0, 0], ["Pd", "2b", 0, 0.5, 0.2653], ["Pd", "8e", 0.2502, 0.2496, 0.7514], ["Au", "2a", 0, 0, 0.3473], ["Au", "2a", 0, 0, 0.6595], ["Au", "2b", 0, 0.5, 0.7265], ["Au", "4d", 0, 0.2754, 0.5005], ["Au", "4d", 0, 0.3483, 0.0025]], "relaxed_in": "r²SCAN", "before_relaxation": {"source": "a calculated one from the Alexandria database", "space_group": "Imm2", "cell": {"a": 5.567, "b": 9.431, "c": 9.431}, "sites": [["Ba", "2a", 0, 0, 0], ["Pd", "2b", 0, 0.5, 0.2689], ["Pd", "8e", 0.25, 0.2493, 0.752], ["Au", "2a", 0, 0, 0.348], ["Au", "2a", 0, 0, 0.6576], ["Au", "2b", 0, 0.5, 0.7271], ["Au", "4d", 0, 0.2774, 0.5008], ["Au", "4d", 0, 0.3487, 0.0035]]}}, "notes_on_the_results": {"notes": ["No lower state came from starting with parallel spins."]}, "run_times": {"relaxation_and_ground_state": ["The learned potential PET-MAD, first guess at the structure, which DFT may not use (13 atoms): 7 s on 4 vCPUs (AMD EPYC).", "r²SCAN single point, 2 runs (13 atoms): 28 s (160 k-points, light settings) and 31 s (45 k-points, spin-polarised) on 4 vCPUs (Intel Xeon).", "r²SCAN single point, 3 runs (13 atoms): from 12 s (160 k-points, spin-polarised, light settings) to 21 s (360 k-points) on 16 vCPUs (Intel Xeon), summing to 49 s.", "r²SCAN relaxation (13 atoms, 160 k-points, 5 steps): 22 s on 16 vCPUs (Intel Xeon).", "r²SCAN single point with band energies (13 atoms, 180 k-points, bands at 145 k-points): 23 s on 16 vCPUs (AMD EPYC).", "r²SCAN single point with density of states (13 atoms, 81 k-points, 648-point k-mesh for the density of states): 26 s on 16 vCPUs (Intel Xeon).", "r²SCAN+SOC single point with density of states (13 atoms, 81 k-points, 648-point k-mesh for the density of states): 1.8 min on 16 vCPUs (Intel Xeon).", "Together these used 66 vCPU-minutes."]}}